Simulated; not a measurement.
{"formula": "Hg2GeS4", "space_group": "I-42m", "property": "band gap", "method": {"name": "HSE06, without phonons or spin–orbit coupling, but for the values that name the coupling", "program": "dft", "known_error": "In our tests on 150 semiconductors to which it gave 1 to 4 eV, HSE06 missed the measured gap by 0.3 eV on average, and was up to about 1 eV too narrow in ionic ones."}, "notes": ["The change that spin–orbit coupling makes to the gap is from HSE06 made self-consistent with it."], "structure": {"cell": {"a": 5.846, "c": 10.124}, "sites": [["Hg", "4d", 0, 0.5, 0.25], ["Ge", "2a", 0, 0, 0], ["S", "8i", 0.2377, 0.2377, 0.1028]], "relaxed_in": "r²SCAN+rVV10", "starting_structure": "a calculated one, made by putting other elements into a structure from the Materials Project or the Crystallography Open Database and relaxing it with the learned potential PET-OMat"}, "values": {"band_gap_eV": 2.08, "gap_type": "direct", "valence_top_at": "Γ", "conduction_bottom_at": "Γ", "least_direct_gap_eV": 2.08, "band_gap_with_spin_orbit_eV": 2.06, "least_direct_gap_with_spin_orbit_eV": 2.06}, "ground_state": {"method": "r²SCAN+rVV10", "program": "dft", "energy_above_hull_meV_per_atom": 15, "band_gap_eV": 1.45, "band_gap_with_spin_orbit_eV": 1.44, "magnetic_order": "none"}, "notes_on_the_results": {"notes": ["The remaining notes are on the crystal's structure and ground state.", "Another structure of this formula, one built by analogy with a form of Hg₂GeSe₄, in space group I-4, lies 10 meV per atom below the crystal."]}, "run_times": {"this_property": ["HSE06 single point with band energies (7 atoms, 5×5×5 k-mesh, bands at 3 k-points): 20 s on 16 vCPUs (AMD EPYC).", "HSE06 single point (7 atoms, 3×3×3 k-mesh): 6 s on 16 vCPUs (Intel Xeon).", "HSE06+SOC single point (7 atoms, 3×3×3 k-mesh): 24 s on 16 vCPUs (Intel Xeon 6975P-C).", "Together these used 13 vCPU-minutes."]}}